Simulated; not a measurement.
{"material": "amorphous Hf₅₃Zr₃₂Ti₁₅ oxide", "family": "amorphous high-κ oxides", "design": {"base": "Hf", "second": "Ti", "second_percent": 15, "third": "Zr", "third_percent": 32, "fourth": null, "fourth_percent": 0, "nitrogen": 0}, "nominal_atomic_percent": {"Hf": 17.67, "O": 66.67, "Ti": 5.0, "Zr": 10.67}, "method": "One cell of this glass, which learned potentials quenched from the melt and DFT then relaxed. One cell's values scatter about the glass's. Springs kept the hot anions from pairing. So fast a quench leaves more disorder than a real glass has, and the composition may really crystallise or unmix. VASP then calculated the cells in r²SCAN+rVV10 at one k-point, without spin. A cell counts as relaxed if no force is over 0.15 eV/Å. A learned potential proposes how the ions follow a strain or a field, and directions in which it slides are pinned. That can leave one cell's modulus a fifth too high. The moduli are Voigt's averages, an upper bound. Neighbours are counted within 1.32 times the cation's usual distance to its three nearest anions, and their means are over the cations. The mean bond length averages each kind of bond's median. The formation energy is from the elements' crystals and molecules, whose runs had their own cutoff and k-meshes, with no correction. The electrons' responses are plain r²SCAN's. The spectrum is of independent electrons on a finer mesh, with the empty bands raised by HSE06's shift. Tauc's line is fitted where α is 30,000 to 200,000 per cm, and no gap is given where it ends well below the cells' lowest transitions. The index is at 633 nm, from ε∞ in a finite field, with that spectrum's dispersion.", "check_against_measurements": {"summary": "Against measurements on dense films and bulk glasses of oxides and oxynitrides, this method's mean error, and its root-mean-square error in a change, were: density 1% low and 5% (45 cases); Young's modulus 18% low and 21% (29 cases); index 1% high and 3% (34 cases); dielectric constant κ 3% low and 37% (76 cases); Tauc gap 13% low and 23% (31 cases, and 1 with no value). Over amorphous materials of all sorts, they were 1% high and 2% for 50 bond lengths, and 1% high and 13% for 53 coordination numbers. No formation energy or thermal conductivity was compared.", "properties": {"density": {"bar": "met", "least_change_taken_as_resolved": "12%"}, "Young's modulus": {"bar": "missed, with an error in a change of 21% (23% among films), against a bar of 11% and 64% for predicting no change", "least_change_taken_as_resolved": "26%"}, "refractive index": {"bar": "missed, with an error in a change of 4.1% among films, against a bar of 3.5% and 19% for predicting no change", "least_change_taken_as_resolved": "7%"}, "dielectric constant κ": {"bar": "missed, with an error in a change of 37% (45% among films), against a bar of 15% and 90% for predicting no change", "least_change_taken_as_resolved": "57%"}, "Tauc gap": {"bar": "missed, with an error in a change of 23%, against a bar of 9% and 39% for predicting no change", "least_change_taken_as_resolved": "26%"}, "mean bond length": {"bar": "missed, with an error in a change of 2.7% among films, against a bar of 2% and 22% for predicting no change", "least_change_taken_as_resolved": "4%"}, "mean coordination number": {"bar": "missed, with an error in a change of 13% (15% among films), against a bar of 10% and 69% for predicting no change", "least_change_taken_as_resolved": "17%"}}}, "known_limit": "In the comparison with measurements, five of nine films with much La or Zr had a calculated κ of 1.6 to 1.8 times the measured one, though two of LaLuO₃ had a third too little. So a rise in κ that comes from adding either may not be real.", "atoms_in_the_cell": {"Hf": 18, "O": 68, "Ti": 5, "Zr": 11}, "density_g_per_cm3": 7.642, "youngs_modulus_gpa": 169.803, "mean_coordination": 6.618, "mean_bond_length_angstrom": 2.106, "formation_energy_ev_per_atom": -3.663, "static_dielectric_constant": 22.09, "refractive_index": 2.206, "tauc_gap_ev": 4.287, "bulk_modulus_gpa": 149.527, "shear_modulus_gpa": 64.774, "electronic_dielectric_constant": 4.692, "hse06_gap_between_levels_at_gamma_ev": 3.977, "failures": [], "structure_from_the_learned_potential": {"cubic_cell_side_angstrom": 10.664, "positions_angstrom": {"Hf": [[6.755, 4.716, 1.196], [1.758, 2.368, 1.965], [0.1, 5.59, 6.872], [4.039, 10.42, 2.509], [5.315, 6.944, 4.503], [9.926, 4.354, 1.479], [1.124, 8.618, 4.611], [5.027, 10.07, 8.12], [2.438, 4.916, 10.149], [7.887, 1.814, 3.531], [7.029, 9.732, 2.092], [5.701, 2.08, 6.418], [7.874, 7.097, 7.438], [0.626, 2.074, 8.527], [1.755, 5.456, 3.982], [9.907, 0.713, 0.518], [10.272, 7.035, 9.627], [2.295, 10.384, 10.165]], "O": [[6.139, 8.708, 0.449], [8.957, 10.347, 9.623], [4.268, 0.535, 6.577], [3.52, 8.881, 8.734], [4.831, 3.441, 7.712], [3.785, 5.439, 4.707], [1.256, 0.071, 8.47], [10.461, 5.06, 3.252], [5.257, 5.909, 2.452], [2.092, 3.473, 8.659], [4.04, 0.69, 9.445], [8.977, 3.209, 4.787], [1.124, 1.556, 10.453], [3.272, 9.104, 1.038], [6.308, 2.59, 4.595], [5.756, 5.975, 10.589], [9.413, 2.216, 9.633], [6.518, 3.407, 10.057], [6.721, 0.239, 6.684], [3.905, 2.879, 5.46], [8.135, 6.057, 2.308], [10.333, 2.336, 1.807], [10.661, 8.467, 2.865], [5.632, 0.453, 1.42], [2.784, 9.829, 4.002], [0.678, 6.715, 5.141], [8.287, 7.518, 9.472], [6.733, 0.039, 3.872], [8.018, 8.491, 3.416], [6.556, 0.267, 9.294], [9.085, 0.739, 4.688], [1.808, 8.549, 6.641], [8.112, 3.605, 2.433], [5.198, 8.539, 2.917], [10.48, 6.65, 1.006], [5.56, 3.205, 1.892], [8.604, 8.849, 0.957], [3.842, 5.807, 8.716], [9.185, 5.608, 8.307], [8.499, 9.443, 7.353], [4.001, 3.657, 10.427], [1.723, 2.087, 6.661], [1.235, 1.895, 3.899], [10.236, 7.608, 7.638], [6.73, 5.415, 8.009], [6.306, 8.464, 8.364], [0.849, 5.625, 9.102], [6.411, 5.228, 4.556], [8.576, 4.736, 0.033], [4.315, 7.669, 6.15], [2.237, 7.297, 3.167], [0.792, 10.162, 1.078], [1.044, 8.408, 9.98], [9.839, 0.983, 7.261], [10.169, 3.525, 7.405], [7.423, 2.427, 7.588], [3.901, 1.483, 3.504], [8.901, 5.972, 5.889], [2.765, 3.916, 2.85], [2.179, 5.907, 6.979], [2.854, 6.557, 0.632], [0.922, 10.632, 5.569], [8.286, 0.689, 1.792], [3.139, 1.075, 1.124], [1.123, 4.201, 5.517], [1.186, 4.085, 0.847], [6.874, 7.8, 5.674], [9.874, 8.911, 5.356]], "Ti": [[5.333, 4.804, 9.019], [9.147, 7.662, 2.192], [7.408, 9.066, 9.786], [8.09, 0.644, 8.059], [3.109, 7.507, 7.423]], "Zr": [[0.016, 9.617, 7.22], [2.883, 3.967, 6.877], [10.549, 2.091, 5.485], [1.425, 8.074, 1.382], [8.405, 3.833, 8.786], [7.974, 9.599, 5.247], [8.406, 5.04, 4.222], [4.69, 7.317, 1.107], [2.747, 0.944, 5.171], [5.081, 1.949, 0.079], [4.666, 3.748, 3.687]]}}, "structure_relaxed_by_dft": {"cubic_cell_side_angstrom": 10.64, "positions_angstrom": {"Hf": [[6.742, 4.709, 1.188], [1.756, 2.356, 1.96], [0.101, 5.588, 6.863], [4.03, 10.4, 2.511], [5.282, 6.933, 4.497], [9.906, 4.355, 1.482], [1.122, 8.611, 4.613], [5.0, 10.035, 8.085], [2.426, 4.905, 10.126], [7.876, 1.805, 3.501], [7.017, 9.694, 2.08], [5.695, 2.076, 6.395], [7.842, 7.078, 7.408], [0.638, 2.079, 8.512], [1.749, 5.446, 3.975], [9.893, 0.723, 0.517], [10.221, 7.004, 9.621], [2.305, 10.363, 10.138]], "O": [[6.126, 8.68, 0.436], [8.952, 10.319, 9.597], [4.26, 0.524, 6.546], [3.502, 8.857, 8.741], [4.822, 3.409, 7.71], [3.765, 5.43, 4.721], [1.255, 0.077, 8.455], [10.431, 5.068, 3.258], [5.247, 5.875, 2.451], [2.091, 3.477, 8.636], [4.034, 0.685, 9.41], [8.963, 3.196, 4.764], [1.135, 1.564, 10.437], [3.272, 9.084, 1.033], [6.309, 2.584, 4.58], [5.733, 5.957, 10.561], [9.406, 2.218, 9.632], [6.511, 3.408, 10.035], [6.711, 0.241, 6.649], [3.913, 2.872, 5.447], [8.113, 6.035, 2.304], [10.306, 2.326, 1.815], [0.005, 8.455, 2.864], [5.622, 0.433, 1.409], [2.788, 9.805, 4.008], [0.691, 6.715, 5.138], [8.241, 7.491, 9.432], [6.714, 0.041, 3.85], [8.01, 8.466, 3.413], [6.543, 0.254, 9.25], [9.067, 0.728, 4.666], [1.797, 8.542, 6.645], [8.098, 3.599, 2.417], [5.195, 8.514, 2.913], [10.465, 6.62, 1.015], [5.561, 3.184, 1.882], [8.591, 8.803, 0.952], [3.828, 5.774, 8.685], [9.153, 5.604, 8.281], [8.461, 9.415, 7.342], [3.98, 3.644, 10.411], [1.729, 2.087, 6.654], [1.235, 1.906, 3.894], [10.21, 7.593, 7.636], [6.71, 5.396, 7.976], [6.278, 8.437, 8.328], [0.837, 5.612, 9.077], [6.377, 5.212, 4.561], [8.57, 4.754, 0.025], [4.295, 7.681, 6.15], [2.25, 7.278, 3.154], [0.805, 10.155, 1.087], [1.018, 8.391, 9.963], [9.813, 0.983, 7.257], [10.136, 3.517, 7.393], [7.409, 2.416, 7.564], [3.888, 1.499, 3.48], [8.891, 5.972, 5.863], [2.755, 3.92, 2.842], [2.173, 5.907, 6.963], [2.842, 6.551, 0.615], [0.922, 10.615, 5.563], [8.269, 0.672, 1.773], [3.14, 1.065, 1.118], [1.126, 4.197, 5.516], [1.18, 4.071, 0.845], [6.844, 7.774, 5.646], [9.855, 8.897, 5.36]], "Ti": [[5.324, 4.78, 8.996], [9.138, 7.634, 2.201], [7.389, 9.044, 9.747], [8.067, 0.638, 8.024], [3.082, 7.492, 7.421]], "Zr": [[0.012, 9.593, 7.226], [2.891, 3.964, 6.856], [10.523, 2.08, 5.477], [1.425, 8.066, 1.375], [8.39, 3.822, 8.765], [7.954, 9.583, 5.228], [8.37, 5.021, 4.222], [4.671, 7.298, 1.108], [2.742, 0.952, 5.158], [5.069, 1.938, 0.087], [4.665, 3.747, 3.671]]}}, "run_times": ["melt and quench on the learned potential PET-MAD-S 1.6 (with VASP's single points, to correct its pressure), 6 runs (99 to 102 atoms): 5,346 to 10,815 s each on 4 vCPUs (AMD EPYC).", "r²SCAN+rVV10 relaxation in VASP, 6 runs (99 to 102 atoms): 474 to 2,551 s each on 16 vCPUs (AMD EPYC, Intel Xeon).", "r²SCAN response to a field in VASP, 4 runs (102 atoms): 1,940 to 5,103 s each on 16 vCPUs (AMD EPYC).", "r²SCAN+rVV10 force constants in VASP, 4 runs (102 atoms): 819 to 2,763 s each on 16 vCPUs (AMD EPYC, Intel Xeon).", "r²SCAN+rVV10 elastic constants in VASP, 6 runs (99 to 102 atoms): 1,142 to 4,197 s each on 16 vCPUs (AMD EPYC).", "HSE06 levels in VASP, 4 runs (102 atoms): 225 to 346 s each on 16 vCPUs (AMD EPYC).", "r²SCAN optical spectrum in VASP, 4 runs (102 atoms): 662 to 1,212 s each on 16 vCPUs (AMD EPYC, Intel Xeon)."]}